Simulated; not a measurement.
{"material": "amorphous SiO₂/largely crystalline HfO₂ with an oxide layer of 75% Sc and 25% Al", "family": "dipole layers between amorphous silica and largely crystalline hafnia", "design": {"dopant": "Sc", "codopant": "Al", "share": 25}, "added_cations_1e14_per_cm2": {"Al": 1.81, "Sc": 5.44}, "method": "Learned potentials made this structure. NEP89 quenched the two films, and PET-MAD relaxed them, and then, with every mass set to 25 u, melted the middle of the stack at 5000 K, held it at 3200 K for 4.5 ps, cooled it to 1400 K in 9 ps and then to 100 K, and relaxed it. r²SCAN at 500 eV (PAW, Γ point, dipole correction) then relaxed it for up to 12 steps, towards 0.12 eV/Å. Atoms tagged 0 stayed where the potentials put them, and those tagged 2 moved as one body. The undoped stacks' and crystalline oxides' values were calculated beforehand in the DFT code, with the same PAW files. A threshold shift is the vacuum step of a blank, which is the same stack with a layer of HfO₂, less this stack's.", "check_against_measurements": "This method missed its check: for six elements, differences between mean shifts were 0.32 V off, where 0.25 was allowed and predicting no change gives 0.44. That supports a large change's direction, and not its size. The other quantities are unchecked. Measured with Al alone, in other stacks: +40 mV for each 10¹⁴/cm² (Suarez-Segovia et al., IEEE Electron Device Letters), and +0.12 V for 0.56 nm of its oxide (Zheng et al., IEEE Transactions on Electron Devices, 2022). Measured with Sc alone, in other stacks: −0.05 V for a whole film of its oxide, with fixed charge taken out (Adachi et al., ECS Transactions 11(4), 157, 2007).", "limits": "There is no silicon channel, gate metal or fixed charge, and the layer was put at the interface by hand. The potentials have no explicit long-range electrostatics. PET-MAD's energies favour large dipoles more than r²SCAN's do, so it probably exaggerates differences between layers. The slab's free faces can set its gap. The melt's height is fixed by an assumed volume for each oxide, which the added thickness mostly repeats.", "note": "This is one small glass. Its step scatters from glass to glass by 0.6 to 1.2 V, depending on the layer, so only the mean of many is a prediction. A state's shares are as the DFT code divides it among the atoms, and another division would give other shares.", "zero_of_the_shifts": "The blank only adds HfO₂ to HfO₂, which should shift nothing, yet its vacuum step lies 0.26 ± 0.05 V from that of the stack with no layer, for an unknown cause. So the zero of these shifts is unsure by about that much, and those from the blank were mostly more negative than the measured ones. This layer's mean shift is negative from the blank and positive from the stack with no layer, so the calculation doesn't show which way it moves a threshold.", "threshold_shift_of_all_cells_V": {"mean": -0.063, "standard_error": 0.067, "cells": 127, "mean_from_the_stack_with_no_layer": 0.198}, "r2SCAN": {"vacuum_step_hafnia_less_silica_eV": -1.021, "slab_gap_eV": 4.222, "highest_filled_state_shares": {"O": 0.95, "Si": 0.0, "Hf": 0.04, "Sc": 0.0, "Al": 0.0}, "lowest_empty_state_shares": {"O": 0.19, "Si": 0.01, "Hf": 0.02, "Sc": 0.76, "Al": 0.01}, "threshold_shift_V": -0.669, "largest_force_left_eV_per_angstrom": 0.089, "dopants": {"Al": {"effective_coordination_number": 3.94, "oxygen_bond_angstrom": 1.778, "share_of_its_oxygens_on_Si": 0.5, "share_of_its_oxygens_on_Hf": 0.5}, "Sc": {"effective_coordination_number": 4.55, "oxygen_bond_angstrom": 2.055, "share_of_its_oxygens_on_Si": 0.35, "share_of_its_oxygens_on_Hf": 0.57}}, "Si_O_Si_bridges": 44, "oxygens_on_one_Si": 8, "O_O_bonds": 0}, "structure_from_the_learned_potentials": {"cell_angstrom": [10.5, 10.5, 28.0], "elements": "O O O O O O O O O Si O O Si Si O Si Si Si O O O O O O O Si O O O O O Si O O O O O O O O O O Si Si Si O Si O O O Si O O O Si Si O O Si Si Si O Si O Si Si O O Si O Si Si O Hf O O O O O O O Hf Hf O O O Hf Hf O Hf O O O Hf Hf O Hf O O O Hf O O O O O O Hf O O O O Hf O O Hf O Hf Hf O O O O Hf O Hf O O O O O Hf O Hf Hf O Hf Hf O Hf O Hf O O Sc Sc O O O Sc Sc O Al O O Sc Sc O Al O O O O O", "tags": "10010001001010111010110111011000110111100011001000000010111011111011000022212112122111212112221111111212121121222111112212211211122222122122212211111111111111111111", "positions_angstrom": [[2.899, 1.678, 10.341], [7.977, 2.748, 6.714], [0.426, 9.484, 7.297], [9.45, 2.243, 15.43], [2.584, 2.646, 5.587], [4.185, 0.449, 6.048], [9.515, 9.741, 5.11], [1.583, 5.949, 9.687], [2.039, 4.202, 7.613], [7.746, 1.691, 7.91], [9.597, 7.575, 11.935], [6.371, 1.012, 7.453], [2.124, 0.7, 9.298], [0.568, 9.525, 5.67], [9.153, 5.978, 14.193], [5.284, 4.931, 9.521], [1.712, 5.448, 11.209], [9.56, 9.828, 8.084], [5.064, 3.377, 10.059], [1.297, 8.131, 5.173], [8.698, 6.288, 9.845], [2.98, 9.829, 9.356], [8.597, 4.931, 5.473], [7.292, 8.188, 10.817], [7.397, 2.166, 9.421], [0.182, 0.78, 11.602], [0.085, 3.268, 6.085], [1.034, 7.043, 13.833], [0.737, 10.038, 12.441], [8.351, 9.051, 7.329], [9.152, 0.88, 7.914], [5.559, 10.349, 6.706], [3.526, 2.5, 12.874], [0.322, 5.316, 12.05], [2.138, 6.81, 7.349], [0.613, 0.606, 9.964], [9.484, 8.978, 9.549], [7.201, 0.953, 13.882], [9.084, 1.129, 11.87], [9.245, 4.48, 8.057], [2.243, 1.184, 7.739], [7.773, 6.522, 7.424], [10.158, 6.476, 13.008], [2.575, 6.316, 13.731], [9.147, 3.828, 6.548], [1.614, 5.299, 5.29], [7.865, 1.877, 12.686], [8.038, 7.598, 5.087], [1.598, 0.23, 5.337], [6.657, 4.666, 8.684], [1.607, 3.85, 6.095], [4.051, 5.562, 8.607], [10.165, 6.702, 6.453], [6.602, 9.758, 5.566], [5.982, 2.029, 10.217], [1.216, 6.734, 6.014], [6.414, 1.906, 11.804], [5.761, 7.574, 12.858], [4.598, 9.679, 9.424], [2.69, 1.112, 6.17], [5.866, 7.539, 11.278], [2.784, 4.869, 14.355], [8.819, 7.794, 10.492], [4.811, 8.524, 10.518], [2.475, 2.553, 11.623], [8.066, 5.465, 8.604], [5.624, 6.016, 10.684], [5.267, 0.602, 9.918], [8.619, 6.443, 6.051], [5.19, 9.317, 7.938], [2.451, 5.576, 8.361], [8.099, 9.102, 5.717], [5.635, 4.012, 21.095], [4.166, 7.513, 22.483], [2.87, 2.266, 22.858], [6.216, 6.259, 15.375], [5.312, 9.262, 22.908], [7.169, 7.597, 17.339], [1.502, 9.568, 15.506], [8.165, 4.014, 20.905], [7.132, 3.842, 16.907], [6.752, 5.762, 21.386], [1.501, 2.266, 21.383], [9.676, 4.379, 16.857], [9.752, 7.431, 17.058], [8.866, 9.077, 14.929], [1.502, 9.264, 21.38], [0.526, 5.784, 17.672], [0.063, 2.262, 22.909], [3.12, 0.57, 18.877], [3.486, 7.485, 14.351], [2.871, 9.267, 22.855], [2.869, 5.769, 22.857], [4.165, 0.513, 22.485], [8.359, 4.007, 18.647], [4.252, 5.745, 18.966], [3.1, 3.98, 18.787], [9.544, 5.744, 19.053], [1.632, 4.048, 17.355], [4.633, 2.217, 15.159], [5.726, 9.234, 17.451], [2.915, 7.514, 20.898], [1.755, 9.272, 19.177], [5.31, 5.762, 22.908], [1.874, 2.29, 19.337], [8.12, 5.766, 22.862], [4.591, 7.498, 17.231], [5.642, 2.299, 17.387], [0.385, 4.015, 21.096], [7.019, 2.301, 19.111], [0.386, 7.515, 21.095], [0.064, 9.264, 22.908], [9.416, 7.514, 22.488], [1.726, 0.656, 17.408], [9.566, 2.335, 18.598], [5.698, 5.773, 17.395], [4.446, 0.479, 17.13], [0.612, 9.227, 17.417], [4.164, 4.012, 22.486], [8.166, 0.514, 20.904], [7.039, 9.351, 19.189], [8.122, 2.266, 22.863], [8.167, 7.513, 20.904], [0.362, 2.344, 16.898], [1.757, 5.748, 19.295], [6.753, 2.265, 21.388], [4.28, 9.282, 18.975], [4.354, 2.262, 18.927], [7.096, 0.565, 17.104], [2.915, 0.515, 20.899], [5.637, 0.515, 21.096], [9.418, 0.513, 22.487], [0.387, 0.514, 21.092], [1.5, 5.766, 21.382], [3.204, 7.506, 18.787], [5.312, 2.263, 22.913], [6.753, 9.264, 21.385], [8.445, 0.522, 18.73], [5.639, 7.513, 21.095], [9.415, 4.014, 22.49], [8.121, 9.267, 22.861], [8.484, 7.554, 18.831], [2.913, 4.015, 20.901], [0.062, 5.765, 22.91], [2.927, 0.571, 15.701], [8.416, 0.35, 15.451], [2.452, 4.05, 11.083], [5.867, 9.03, 15.413], [4.558, 4.045, 17.17], [5.088, 1.108, 13.548], [8.51, 3.988, 15.117], [3.568, 10.381, 13.866], [3.188, 3.19, 14.559], [2.719, 6.383, 12.092], [6.981, 5.644, 19.07], [8.188, 7.436, 15.516], [1.951, 9.121, 13.69], [9.587, 9.245, 18.943], [5.294, 7.591, 14.549], [0.989, 2.125, 12.084], [8.15, 3.331, 13.272], [1.908, 2.274, 15.355], [1.766, 7.422, 17.338], [9.761, 0.324, 17.056]]}, "structure_after_r2SCAN": {"cell_angstrom": [10.5, 10.5, 28.0], "elements": "O O O O O O O O O Si O O Si Si O Si Si Si O O O O O O O Si O O O O O Si O O O O O O O O O O Si Si Si O Si O O O Si O O O Si Si O O Si Si Si O Si O Si Si O O Si O Si Si O Hf O O O O O O O Hf Hf O O O Hf Hf O Hf O O O Hf Hf O Hf O O O Hf O O O O O O Hf O O O O Hf O O Hf O Hf Hf O O O O Hf O Hf O O O O O Hf O Hf Hf O Hf Hf O Hf O Hf O O Sc Sc O O O Sc Sc O Al O O Sc Sc O Al O O O O O", "tags": "10010001001010111010110111011000110111100011001000000010111011111011000022212112122111212112221111111212121121222111112212211211122222122122212211111111111111111111", "positions_angstrom": [[2.918, 1.667, 10.309], [7.977, 2.748, 6.714], [0.426, 9.484, 7.297], [9.552, 2.382, 15.182], [2.584, 2.646, 5.587], [4.185, 0.449, 6.048], [9.515, 9.741, 5.11], [1.532, 5.984, 9.63], [2.039, 4.202, 7.613], [7.746, 1.691, 7.91], [9.614, 7.625, 11.863], [6.371, 1.012, 7.453], [2.12, 0.704, 9.28], [0.568, 9.525, 5.67], [9.188, 6.07, 14.081], [5.278, 4.929, 9.501], [1.712, 5.472, 11.134], [9.56, 9.828, 8.084], [5.019, 3.367, 9.975], [1.297, 8.131, 5.173], [8.72, 6.282, 9.832], [2.961, 9.824, 9.344], [8.597, 4.931, 5.473], [7.286, 8.203, 10.675], [7.387, 2.187, 9.399], [0.184, 0.859, 11.514], [0.085, 3.268, 6.085], [1.085, 7.112, 13.715], [0.723, 10.083, 12.298], [8.351, 9.051, 7.329], [9.152, 0.88, 7.914], [5.559, 10.349, 6.706], [3.596, 2.604, 12.74], [0.345, 5.345, 12.0], [2.138, 6.81, 7.349], [0.598, 0.673, 9.887], [9.514, 8.988, 9.527], [7.257, 1.125, 13.765], [9.095, 1.23, 11.754], [9.245, 4.48, 8.057], [2.243, 1.184, 7.739], [7.773, 6.522, 7.424], [10.208, 6.541, 12.916], [2.632, 6.413, 13.593], [9.147, 3.828, 6.548], [1.614, 5.299, 5.29], [7.893, 2.021, 12.544], [8.038, 7.598, 5.087], [1.598, 0.23, 5.337], [6.657, 4.666, 8.684], [1.607, 3.85, 6.095], [4.051, 5.562, 8.607], [10.165, 6.702, 6.453], [6.602, 9.758, 5.566], [5.951, 2.04, 10.148], [1.216, 6.734, 6.014], [6.415, 1.984, 11.718], [5.838, 7.628, 12.753], [4.577, 9.677, 9.408], [2.69, 1.112, 6.17], [5.885, 7.541, 11.185], [2.874, 4.986, 14.234], [8.825, 7.806, 10.433], [4.784, 8.496, 10.465], [2.496, 2.598, 11.543], [8.066, 5.465, 8.604], [5.639, 5.999, 10.663], [5.264, 0.59, 9.914], [8.619, 6.443, 6.051], [5.19, 9.317, 7.938], [2.451, 5.576, 8.361], [8.099, 9.102, 5.717], [5.731, 4.158, 20.798], [4.262, 7.659, 22.185], [2.966, 2.412, 22.56], [6.266, 6.365, 15.161], [5.408, 9.409, 22.611], [7.231, 7.733, 17.094], [1.551, 9.697, 15.256], [8.261, 4.16, 20.608], [7.21, 3.967, 16.642], [6.848, 5.909, 21.089], [1.597, 2.412, 21.085], [9.744, 4.506, 16.617], [9.813, 7.571, 16.79], [8.943, 9.2, 14.676], [1.598, 9.411, 21.083], [0.598, 5.925, 17.389], [0.159, 2.409, 22.612], [3.212, 0.701, 18.592], [3.53, 7.61, 14.166], [2.967, 9.414, 22.558], [2.965, 5.915, 22.559], [4.261, 0.659, 22.188], [8.453, 4.144, 18.382], [4.341, 5.89, 18.688], [3.183, 4.122, 18.493], [9.643, 5.884, 18.79], [1.709, 4.198, 17.068], [4.739, 2.33, 14.97], [5.811, 9.376, 17.202], [3.011, 7.661, 20.601], [1.844, 9.398, 18.887], [5.406, 5.908, 22.61], [1.952, 2.436, 19.024], [8.216, 5.912, 22.564], [4.66, 7.638, 16.934], [5.723, 2.424, 17.114], [0.481, 4.161, 20.799], [7.103, 2.441, 18.837], [0.482, 7.661, 20.798], [0.16, 9.41, 22.611], [9.512, 7.66, 22.191], [1.801, 0.776, 17.145], [9.647, 2.472, 18.343], [5.775, 5.901, 17.148], [4.521, 0.593, 16.864], [0.675, 9.344, 17.157], [4.26, 4.158, 22.189], [8.262, 0.66, 20.606], [7.128, 9.503, 18.906], [8.218, 2.412, 22.565], [8.263, 7.659, 20.606], [0.46, 2.481, 16.659], [1.849, 5.898, 18.993], [6.849, 2.411, 21.09], [4.369, 9.406, 18.709], [4.436, 2.396, 18.64], [7.184, 0.707, 16.835], [3.011, 0.661, 20.602], [5.733, 0.661, 20.798], [9.514, 0.659, 22.189], [0.483, 0.66, 20.794], [1.597, 5.912, 21.085], [3.276, 7.642, 18.489], [5.408, 2.409, 22.615], [6.849, 9.41, 21.088], [8.531, 0.666, 18.462], [5.735, 7.659, 20.797], [9.511, 4.16, 22.192], [8.217, 9.413, 22.563], [8.578, 7.686, 18.552], [3.009, 4.161, 20.604], [0.159, 5.911, 22.613], [2.975, 0.679, 15.455], [8.542, 0.481, 15.22], [2.438, 4.074, 10.944], [5.973, 9.16, 15.166], [4.625, 4.179, 16.89], [5.171, 1.174, 13.39], [8.565, 4.114, 14.918], [3.629, 10.46, 13.639], [3.31, 3.318, 14.403], [2.745, 6.423, 11.959], [7.08, 5.782, 18.792], [8.196, 7.594, 15.263], [2.02, 9.201, 13.475], [9.672, 9.383, 18.682], [5.32, 7.706, 14.41], [1.018, 2.172, 12.03], [8.174, 3.498, 13.046], [2.004, 2.399, 15.132], [1.838, 7.555, 17.037], [9.852, 0.463, 16.808]]}, "run_times": ["melt and quench of 2 cells with the learned potential PET-MAD, 64 runs (164 atoms): 2,057 to 5,938 s each on 4 vCPUs (AMD EPYC, Intel Xeon).", "r²SCAN relaxation, 128 runs (164 atoms): 103 to 852 s each on 16 vCPUs (AMD EPYC, Intel Xeon).", "HSE06 single point, 4 runs (164 atoms): 403 to 654 s each on 16 vCPUs (AMD EPYC)."]}